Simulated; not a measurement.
{"formula": "Mn2Pd4GaSb", "space_group": "R-3m", "property": "magnetic ground state among collinear orders", "method": {"name": "r²SCAN", "program": "dft", "known_error": "On metals of V to Ni other than oxides and halides in our tests, it told rightly whether a magnet has a net moment or is an antiferromagnet in 82 of 96, made strong magnets' net moments 14% too large on average, and gave moments to 13 of 22 that have no magnetic order. Its competing phases and elements may have used any of our builds. Put on one zero, their energies agreed within 0.13 meV per atom in nine of ten, but about one magnetic run in fifty ended in another state."}, "notes": ["The moments are spins alone, and a site's is that within a sphere whose radius is about 0.4 of its atom's shortest bond.", "A label such as Pd1 counts that element's sites, in the structure's order.", "The values with spin–orbit coupling rest on a further run, with no atom moved and the spins started along c. All the others leave it out.", "Moments that are too large can reverse the polarisation's sign, as they do in iron.", "In our tests r²SCAN made most magnetic metals' net moments too large, a few by over half. A weak moment can be several times too large, and even a large one may not be real."], "caution": "Some of these results are doubtful; see the notes after them.", "values": {"magnetic_order": "ferromagnetic", "kind_of_order_is_decided_in_this_method": true, "net_moment_μB_per_formula_unit": 8.88, "magnetisation_T": 0.83, "site_moments_μB": {"Mn": 4.13, "Pd1": 0.09, "Pd2": 0.13, "Sb": -0.04}, "spin_polarisation_at_fermi_level_percent": -20, "with_spin_orbit": {"sizes_of_spin_moments_μB": {"Mn": 4.13}, "net_spin_moment_μB_per_formula_unit": 8.88}, "without_it_on_the_same_k_points": {"sizes_of_spin_moments_μB": {"Mn": 4.13}, "net_spin_moment_μB_per_formula_unit": 8.88}, "list_of_orders": [{"order": "parallel spins", "energy_meV_per_magnetic_atom": 0}, {"order": "spins opposed in 1/6 of the Mn–Mn pairs at 4.42 Å and 1/6 at 4.51 Å", "energy_meV_per_magnetic_atom": 18.2}, {"order": "spins opposed in 1/3 of the Mn–Mn pairs at 4.42 Å and 2/3 at 4.51 Å", "energy_meV_per_magnetic_atom": 18.2}, {"order": "spins opposed in all of the Mn–Mn pairs at 4.42 Å and none at 4.51 Å", "energy_meV_per_magnetic_atom": 22}]}, "structure": {"cell": {"a": 4.445, "c": 21.975}, "sites": [["Mn", "6c", 0, 0, 0.2513], ["Pd", "6c", 0, 0, 0.1178], ["Pd", "6c", 0, 0, 0.371], ["Ga", "3a", 0, 0, 0], ["Sb", "3b", 0, 0, 0.5]], "relaxed_in": "r²SCAN", "starting_structure": "a calculated one, made by putting other elements into a structure from the Materials Project or the Crystallography Open Database and relaxing it with the learned potential PET-OMat"}, "ground_state": {"method": "r²SCAN", "program": "dft", "energy_above_hull_meV_per_atom": 44}, "notes_on_the_results": {"notes": ["By their coarse meshes of k-points, the list's energies can be several meV off.", "The polarisation is averaged over about 0.1 eV, and is negative since it favours the minority spin.", "This is the lowest state found from nine collinear starts. The list's distances and energies, per Mn, are from rougher runs with fewer k-points, on the structure relaxed from parallel spins. With the two compared states relaxed and with the full k-points, the best other state of short period (spins opposed in all of the pairs at 4.42 Å and all at 4.51 Å) lies 35 meV per Mn higher. An order that turns over less often, as with two layers up and two down, or unevenly, as with one spin in four, lies closer to parallel spins, at +17.7 meV per Mn with the full k-points, but isn't counted as the best other state. At least one more order whose period is longer than the shortest in its direction lies closer too, and isn't counted either. The list leaves out further states, from +25 up."]}}